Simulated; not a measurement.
{"formula": "Li4RuSbO6", "space_group": "C2", "property": "magnetic ground state among collinear orders", "method": {"name": "r²SCAN", "program": "dft", "known_error": "On insulators without a U in our tests, it told rightly whether a magnet has a net moment or is an antiferromagnet in 124 of 135, missed measured ordered moments by 0.4 μB on average, and gave an order to 9 of 22 that really have none. Its competing phases and elements may have used any of our builds. Put on one zero, their energies agreed within 0.13 meV per atom in nine of ten, but about one magnetic run in fifty ended in another state."}, "notes": ["The moments are spins alone, and a site's is that within a sphere whose radius is about 0.4 of its atom's shortest bond. That holds only a third to three quarters of a 4d or 5d ion's spin.", "A label such as O3 counts that element's sites, in the structure's order.", "The values with spin–orbit coupling rest on a further run, with no atom moved and the spins started along c. All the others leave it out.", "The magnetic orders were compared without spin–orbit coupling, which is strong on Ru, and can change which is lowest."], "caution": "Some of these results are doubtful; see the notes after them.", "structure": {"cell": {"a": 5.25, "b": 8.98, "c": 5.124, "beta": 110.16}, "sites": [["Li", "2a", 0, 0, 0], ["Li", "2a", 0, 0.3185, 0], ["Li", "2a", 0, 0.6849, 0], ["Li", "2b", 0, 0.1678, 0.5], ["Ru", "2b", 0, 0.8356, 0.5], ["Sb", "2b", 0, 0.4986, 0.5], ["O", "4c", 0.2299, 0.6612, 0.7344], ["O", "4c", 0.2422, 0.3431, 0.7372], ["O", "4c", 0.2431, 0.4914, 0.2719]], "relaxed_in": "r²SCAN", "starting_structure": "a calculated one from the Open Quantum Materials Database"}, "values": {"magnetic_order": "antiferromagnetic", "kind_of_order_is_decided_in_this_method": true, "net_moment_μB_per_formula_unit": 0.0, "site_moments_μB": {"Ru": [0.62, -0.62], "O3": [0.07, -0.07]}, "with_spin_orbit": {"sizes_of_spin_moments_μB": {"Ru": 0.61}}, "without_it_on_the_same_k_points": {"sizes_of_spin_moments_μB": {"Ru": 0.62}}, "list_of_orders": [{"order": "the ground state's order (spins opposed in all of the Ru–Ru pairs at 5.12 Å, none at 5.20 Å and none at 5.25 Å)", "energy_meV_per_magnetic_atom": -1.1}, {"order": "parallel spins", "energy_meV_per_magnetic_atom": 0}, {"order": "spins opposed in none of the Ru–Ru pairs at 5.12 Å, half at 5.20 Å and all at 5.25 Å", "energy_meV_per_magnetic_atom": 3.0}, {"order": "spins opposed in all of the Ru–Ru pairs at 5.12 Å, half at 5.20 Å and none at 5.25 Å", "energy_meV_per_magnetic_atom": 3.2}]}, "ground_state": {"method": "r²SCAN", "program": "dft", "energy_above_hull_meV_per_atom": 28}, "notes_on_the_results": {"notes": ["By their coarse meshes of k-points, the list's energies can be several meV off.", "Spins are opposed in all of the Ru–Ru pairs at 5.12 Å and in none at 5.20 Å. The spins form alternating (001) layers, 4.8 Å apart.", "This is the lowest state found from eight collinear starts. The list's distances and energies, per Ru, are from rougher runs with fewer k-points, on the structure relaxed from parallel spins. With the full k-points, and relaxed only where that promised a gain, this state lies 1.1 meV per Ru below parallel spins. Relaxing this order promised next to no gain, so its structure is the one to which the parallel start relaxed. The list leaves out further states, from +4.2 up.", "Without a U, the gap in r²SCAN of a compound with moments on an open d shell can be several times too narrow."]}}